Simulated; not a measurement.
{"formula": "CoFeCrO4", "space_group": "Imma", "property": "dielectric response", "method": {"name": "r²SCAN+U (U = 2.3 eV on Co, 2.5 eV on Fe and 1 eV on Cr) finite displacements for the vibrations and the Born charges, by forces and Berry phases, and HSE06 perturbation theory for the electronic permittivity, at 0 K, in its magnetic order", "program": "dft", "known_error": "In our tests of this method on magnetic insulators in which HSE06 gave a value, most of them with a U, the electronic permittivity was typically 5% from the measured one (12 crystals, whose mean errors reached 10%), and the static one typically 7% (15, many measured at room temperature, whose mean errors reached 21%)."}, "notes": ["Perturbation theory here doesn't take r²SCAN with spin, so the electronic permittivity is HSE06's, on the same structure.", "The indices and the reflectance, at normal incidence, hold well below the gap and above the vibrations, and the polarisability is by Clausius and Mossotti's relation. A single permittivity is a mean over directions, and the single index and the reflectance follow from the mean electronic permittivity. The principal indices are listed lowest first, and the birefringence is their spread.", "Tensors have x along a and y in the plane of a and b, and a Born tensor is that of the atom at its site's listed position, with a row for each direction of the field. An element's sites are numbered in the structure's order.", "The listed frequencies are harmonic, at Γ and transverse, with each degenerate set given once. Stability away from Γ wasn't calculated.", "The remaining notes are on the crystal's structure and ground state.", "In our tests on oxides, the gap in r²SCAN with a U missed measured ones by 0.5 eV on average, and was about as often too wide as too narrow.", "r²SCAN+U can choose the wrong magnetic order, or give one to a crystal that really has none."], "caution": "The crystal's structure or ground state is in some doubt; see the notes after the results.", "structure": {"cell": {"a": 5.852, "b": 5.922, "c": 8.415}, "sites": [["Co", "4c", 0.25, 0.25, 0.25], ["Fe", "4e", 0, 0.25, 0.6331], ["Cr", "4a", 0, 0, 0], ["O", "8h", 0, 0.0067, 0.2355], ["O", "8i", 0.23, 0.25, -0.0006]], "relaxed_in": "r²SCAN+U (U = 2.3 eV on Co, 2.5 eV on Fe and 1 eV on Cr)", "starting_structure": "a calculated one from the Materials Project"}, "values": {"static_permittivity": 10.4, "electronic_permittivity": 5.22, "ionic_permittivity": 5.23, "refractive_index": 2.29, "principal_refractive_indices": [2.231, 2.282, 2.341], "birefringence": 0.11, "reflectance_below_the_gap": 0.153, "electronic_polarisability_Å3_per_formula_unit": 10.2, "static_permittivity_tensor": [[10.7, 0, 0], [0, 10.5, 0], [0, 0, 10.2]], "electronic_permittivity_tensor": [[4.98, 0, 0], [0, 5.48, 0], [0, 0, 5.21]], "born_charges_e": [{"site": "Co", "mean": 2.14, "tensor": [[2.21, 0, 0.18], [0, 2.23, 0], [0.2, 0, 1.98]]}, {"site": "Fe", "mean": 3.22, "tensor": [[3.42, 0, 0], [0, 3.0, 0], [0, 0, 3.25]]}, {"site": "Cr", "mean": 3.13, "tensor": [[2.74, 0, 0], [0, 3.5, -0.08], [0, -0.22, 3.16]]}, {"site": "O1", "mean": -2.09, "tensor": [[-1.51, 0, 0], [0, -2.39, 0.63], [0, 0.51, -2.37]]}, {"site": "O2", "mean": -2.15, "tensor": [[-2.67, 0, 0.55], [0, -1.97, 0], [0.69, 0, -1.82]]}], "infrared_active_frequencies_cm-1": [150, 189, 194, 208, 210, 234, 343, 353, 359, 382, 414, 424, 424, 446, 447, 481, 541, 563, 593, 670], "permittivity_that_each_adds": [0.02, 0.11, 0.0, 0.05, 0.11, 0.01, 0.39, 0.08, 0.22, 0.38, 0.14, 0.24, 0.05, 1.01, 0.42, 0.15, 0.76, 0.54, 0.47, 0.06], "other_optical_frequencies_cm-1": [173, 211, 216, 220, 268, 292, 305, 355, 360, 417, 419, 471, 475, 500, 506, 562, 596, 617, 699], "highest_polar_longitudinal_frequency_cm-1": 721}, "ground_state": {"method": "r²SCAN+U", "program": "dft", "energy_above_hull_meV_per_atom": 15, "magnetic_order": "ferrimagnetic"}, "notes_on_the_results": {"notes": ["Of the 5.23 that the ions add to the mean permittivity, 1.01 comes from the vibration at 446 cm⁻¹ (kinetic energy 59% O and 36% Cr), 0.76 from that at 541 cm⁻¹ (82% O and 12% Cr) and 0.54 from that at 563 cm⁻¹ (87% O). The lowest vibration that adds 0.1 or more is at 189 cm⁻¹ (53% Co, 32% Fe and 14% O), and adds 0.11. The polar vibrations' mean frequency, weighted by what each adds and taken over inverse squares, is 407 cm⁻¹.", "The lowest optical vibration's kinetic energy is 76% Co and 13% Cr, and the highest one's 99% O.", "The structure's symmetry forbids piezoelectricity.", "For comparison, the crystal was relaxed again and calculated wholly in PBEsol, with a U of 3.32 eV on Co, 2.8 eV on Cr and 3.5 eV on Fe. Its volume there is 1.2% smaller. Its gap on the k-mesh is then 1.41 eV. That gives a mean electronic permittivity of 7.31 and a static one of 12.5, with the lowest vibration at 150 cm⁻¹. That relaxation, and any run in PBEsol with phonons or Berry phases, count in this record's times, but not in its values.", "The remaining notes are on the crystal's structure and ground state.", "Another structure of this formula, one from OQMD in space group P4_122, lies 7 meV per atom below the crystal."]}, "run_times": {"this_property": ["r²SCAN+U finite-difference Γ-point phonons with their ground state (14 atoms, 5×5×5 k-mesh, spin-polarised): 4.0 min on 16 vCPUs (AMD EPYC).", "r²SCAN+U single point with Berry-phase polarisation, 9 runs (14 atoms, 5×5×5 k-mesh, spin-polarised): 37 s to 1.8 min each on 4 vCPUs, summing to 11 min.", "r²SCAN+U single point with Berry-phase polarisation, 7 runs (14 atoms, 5×5×5 k-mesh, spin-polarised): 23 to 30 s each on 16 vCPUs (AMD EPYC), summing to 3.0 min.", "HSE06 single point (14 atoms, 3×3×3 k-mesh, spin-polarised): 66 s on 16 vCPUs (AMD EPYC).", "HSE06 DFPT permittivity and Born charges with their ground state (14 atoms, 3×3×3 k-mesh, further k-points of its own for the field's response, spin-polarised): 2.9 min on 16 vCPUs (AMD EPYC).", "PBEsol+U single point, 5 runs (14 atoms, spin-polarised): from 8 s (48 k-points, light settings) to 25 s (300 k-points) on 4 vCPUs (AMD EPYC), summing to 62 s.", "PBEsol+U search for the lowest filling of the orbitals, 2 runs (14 atoms, 16 k-points, spin-polarised, light settings): 6 to 38 s each on 4 vCPUs (AMD EPYC).", "PBEsol+U relaxation (14 atoms, 4×4×4 k-mesh, spin-polarised, 6 steps): 19 s on 4 vCPUs (AMD EPYC).", "PBEsol+U single point with band energies (14 atoms, 300 k-points, bands at 93 k-points, spin-polarised): 13 s on 16 vCPUs (AMD EPYC).", "PBEsol+U single point with band energies, 2 runs (14 atoms, 300 k-points, spin-polarised): 22 s (bands at 15 k-points) and 26 s (bands at 32 k-points) on 4 vCPUs (AMD EPYC).", "PBEsol+U DFPT Γ-point phonons, permittivity and Born charges with their ground state (14 atoms, 144 k-points, 288-point k-mesh for the field's response in a reduced basis, spin-polarised): 11 min on 16 vCPUs (AMD EPYC).", "Together these used 6.9 vCPU-hours."]}}